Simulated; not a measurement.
{"formula": "Ba4GeSb", "space_group": "Pnma", "property": "Mössbauer parameters", "of": {"nucleus": "121Sb"}, "method": {"name": "r²SCAN", "program": "dft", "known_error": "In our tests its isomer shifts missed 16 measured ones by 0.5 mm/s on average, and its quadrupole couplings missed 83 measured ones of various elements, three of them Sb's, by 10% in the median."}, "notes": ["The parameters are for atoms at rest. Velocities are for the γ ray of 37.13 keV. The coupling is eQVzz, for the ground level's tabulated quadrupole moment Q of −543 mb (Stone, IAEA, INDC(NDS)-0833, 2021).", "The hyperfine field rests on the calculated magnetic order, leaves out its orbital and dipolar parts, and isn't given as a value. At Sb in Pd₂MnSb it was 15% too large (Phys. Rev. C 13, OSTI 7362589).", "The isomer shift is against InSb, from the density at the nucleus by a straight line that is fitted to the measured shifts of 16 sites. In our tests that line put InSb itself at +0.47 mm/s, and not at zero. How well it ranks similar crystals hasn't been tested.", "Spin–orbit coupling is left out, which can move the gradients at and beside Sb. In our tests it moved some heavy elements' by next to nothing, and Bi's in Bi₂Se₃ by over half.", "The gradients are those of the magnetic state, whose order, uneven filling of the orbitals or slight distortion can give a site a gradient or an asymmetry that the structure's symmetry forbids.", "Where the asymmetry is near 1, the signs and Vzz's axis say little."], "caution": "Some of these results are doubtful; see the notes after them.", "structure": {"cell": {"a": 9.365, "b": 5.262, "c": 20.101}, "sites": [["Ba", "4c", 0.0247, 0.25, 0.2105], ["Ba", "4c", 0.0305, 0.25, 0.9384], ["Ba", "4c", 0.1324, 0.25, 0.6479], ["Ba", "4c", 0.1444, 0.25, 0.4392], ["Ge", "4c", 0.2582, 0.25, 0.0634], ["Sb", "4c", 0.2735, 0.25, 0.806]], "relaxed_in": "r²SCAN", "starting_structure": "a calculated one from the Alexandria database"}, "values": {"sites": {"Sb": {"isomer_shift_mm_per_s": 1.11, "quadrupole_coupling_mm_per_s": 1.65, "Vzz_1e21_V_per_m2": -3.76, "asymmetry": 0.83, "Vzz_axis": "at 16° to its shortest bond (to Ba)", "contact_hyperfine_field_T": null}}}, "ground_state": {"method": "r²SCAN", "program": "dft", "energy_above_hull_meV_per_atom": 40, "magnetic_order": "antiferromagnetic"}, "notes_on_the_results": {"notes": ["At Sb, a coarser mesh of k-points changes the quadrupole coupling by 0.15 mm/s.", "At Sb the calculation gives a contact hyperfine field of zero.", "By Löwdin's projections, Sb's valence shell holds 1.54 s and 3.97 p electrons, of which the p orbital along the axis of Vzz holds 1.33 electrons, and the two across it 1.32 each on average. These counts move charge from anions to cations, so they compare only between sites with like neighbours, and to about 0.03 electron. In our tests an imbalance of under 0.2 electron followed the gradient poorly. In a few test crystals an s electron was worth about −19 mm/s of shift, and a p electron +1.", "The remaining notes are on the crystal's structure and ground state.", "Only some starts reach its moments, and DFT often gives such a metal moments that the real one lacks, so this one's may not be real."]}, "run_times": {"this_property": ["r²SCAN single point with electric field gradients, 2 runs (48 atoms, spin-polarised): 6.8 min (24 k-points) and 17 min (60 k-points) on 16 vCPUs.", "r²SCAN single point (48 atoms, 48 k-points, spin-polarised): 14 min on 16 vCPUs (Intel Xeon).", "Together these used 10 vCPU-hours."]}}